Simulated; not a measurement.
{"property": "formation energy and charge levels of a defect in a 2D semiconductor or insulator", "host": "monolayer WS₂ (2H)", "formula": "WS2", "defect": "an interstitial of vanadium (V) inside the layer", "symbol": "V_i", "series": ["Interstitials in monolayer WS₂, with what is put in changing", "Monolayers with V as an interstitial, with the host changing"], "method": "Plane-wave PAW DFT in our DFT code, on a free-standing monolayer that repeats only in its plane, with no symmetry and no vibrations. r²SCAN+rVV10 made 102 rough relaxations in a cell of 48 sites at one k-point, from different sites, remade bonds, random moves and net spins, and from the lowest neutral shapes among 120 relaxations in the learned potential PET-MAD and in another. r²SCAN+rVV10 relaxed the lowest few at each charge in the main cell of 108 sites at Γ, and HSE06, which has no dispersion here, relaxed the lowest few of those, and each charge's shape at the next. r²SCAN+rVV10 also tried HSE06's lowest. rev-vdW-DF2 relaxed only r²SCAN+rVV10's lowest, or failing that HSE06's. Each of these three functionals has its own lattice, which is held. Forces were brought under 0.025 eV/Å. The charges from −2 to +2 were tried. The screened hybrid is a single point on HSE06's structure. It is r²SCAN with a share of exact exchange that follows the sheet's calculated screening, from 7% at short range to 100% at long range. Spin–orbit coupling is only in the values that name it, which are single points with any moment along the normal. Each listed charge's lowest state in the main cell was tested by our DFT code's search for lower electronic states. A charged cell is corrected to a lone defect by our own form of the dielectric-slab correction (after Komsa and others, Phys. Rev. X 4, 031044), with r²SCAN+rVV10's static polarisabilities and the far atoms' potentials.", "lab_check_and_known_error": "This kind missed its lab check for levels, sites and ionisation energies, and passed it for the type of doping. The levels were measured by tunnelling in Mo and W dichalcogenides on substrates, while these sheets are free, and are themselves uncertain by 0.1 to 0.35 eV. With spin–orbit shifts added, HSE06's one-electron levels missed 21 measured depths by 0.30 eV on average (14% of the gap, against a mark of 10%), mostly by being shallower, and ordered 87% of clearly different pairs rightly. Its charge transition levels missed 12 by 0.29 eV (15%), the screened hybrid's by 0.27 (14%), and both ordered only 55% rightly. HSE06 had the measured type of doping in 24 of 26 cases, and the site, shape or spin in 10 of 14, some of them measured on thicker crystals, and two hosts' ionisation energies missed by 3% on average. Before doubtful measurements were set aside those were 25 of 29, 10 of 15 and, for three hosts, 6%. No formation energy was checked against a measurement. In r²SCAN+rVV10, and mostly in Mo and W dichalcogenides, a cell about twice as large moved formation energies and levels by 0.02 eV on average (under 1% of the mean energy or gap), though a shallow carrier's can move by 0.2. In that functional VASP repeated 49 formation energies to 0.02 eV on average (0.7% of their mean size), and 99 levels to under 0.01 eV (0.3% of the gap). In 59 cases from across this kind, a search with three times the starts found an HSE06 state that was over 0.1 eV lower (4% of a typical gap) at 10 of 195 charges, by up to 0.85 eV, though at none in a Mo or W dichalcogenide.", "definitions": "A defect counts as named while its guests stay near their sites and no other atom leaves its own by most of a bond. Other defects of the same atoms, such as swaps, weren't searched in full. Charge transition levels are thermodynamic, between the lowest shapes and spins found at each charge, and include the weakly screened energy of charging a sheet in vacuum. Of the band gaps, only the screened hybrid's and G₀W₀'s have that energy too, so a level just beyond another method's edge (a negative depth) can be inside a free sheet's gap. The screened hybrid's depths can be a few tenths of an eV too large, as its gap is mostly wider than G₀W₀'s and lacks spin–orbit coupling. A substrate or a dielectric would narrow the gap, and make donors and acceptors shallower. A carrier spreads over the cell if its mean weight on the outer half of the atoms is over 60% of that on all. A charge that is only such a carrier isn't counted, and a method that doesn't hold a charge has no value for its levels. A defect that is positive at mid-gap acts as a donor, and one that is negative as an acceptor, while a neutral one may still be a deep trap. There two charges are given where a level lies within 0.1 eV, and a neutral defect's spread carrier counts as given up. The screening length is 2π times the in-plane polarisability. One-electron levels are Kohn–Sham eigenvalues above that method's valence band, aligned by the far atoms with no charge correction. They're among the ten bands on either side of the last filled one, less those that spread over the cell. Without spin or spin–orbit coupling each holds two electrons. HSE06's solid reservoirs have r²SCAN+rVV10's cells, which are scaled to its own minimum unless they hold layers, chains or molecules. In a limit that is rich in one of the host's elements, the monolayer sets the other's, and no further compound is considered. A method in which the monolayer is unstable against its elements has no such limits. Heights count from the bent sheet, and nearest atoms are in Å from the defect's middle, with z along the normal. Moments are Hirshfeld's. A small v is a vacancy.", "notes": ["HSE06 suits metals poorly, so its formation energies that rest on metallic vanadium are less sure, though the levels don't rest on that. In HSE06, r²SCAN+rVV10 and rev-vdW-DF2 that metal has a cohesion of about 3.5, 4.9 and 5.6 eV an atom.", "In HSE06 and r²SCAN+rVV10 neutral V_i is metastable, since the same atoms are lower as another defect, which is described at the end. No barrier between them was calculated, and no other neutral value is of that form.", "In HSE06 the level to the charge +2 lies well inside the valence band, and isn't listed.", "At the charge -2, r²SCAN+rVV10 didn't hold a further electron at the defect, though a run held it with the same atoms as another defect."], "host_values": {"lattice_constants_Å": {"HSE06": [3.159], "r²SCAN+rVV10": [3.17], "rev-vdW-DF2": [3.173]}, "bonds_in_HSE06_Å": {"W–S": [2.4]}, "band_gap_eV": {"HSE06": 2.36, "screened hybrid": 2.93, "r²SCAN+rVV10": 1.97, "rev-vdW-DF2": 1.86, "r²SCAN+rVV10 with spin–orbit coupling": 1.71, "G₀W₀ from r²SCAN, on HSE06's structure": 2.7}, "valence_band_from_the_vacuum_eV": {"HSE06": -6.11, "screened hybrid": -6.43, "r²SCAN+rVV10": -5.95, "rev-vdW-DF2": -5.93, "r²SCAN+rVV10 with spin–orbit coupling": -5.72}, "static_screening_length_in_r²SCAN+rVV10_Å": 37.7, "formation_energy_eV_per_formula_unit": {"HSE06": -2.74, "r²SCAN+rVV10": -2.55, "rev-vdW-DF2": -2.49}}, "formation_energy_when_neutral_eV": {"caution": "Some of these results are doubtful; see the notes after them.", "from non-magnetic bcc V": {"HSE06": 4.51, "r²SCAN+rVV10": 4.53, "rev-vdW-DF2": 4.42}, "notes_on_the_results": {"caution": ["At the charge 0 the same atoms were 1.8 eV lower as another defect, in HSE06, which isn't counted."]}}, "energy_released_as_the_free_neutral_atom_joins_the_sheet_eV": {"HSE06": -0.99, "r²SCAN+rVV10": 0.38, "rev-vdW-DF2": 1.14}, "charge_with_the_Fermi_level_at_mid_gap": {"HSE06": "0", "screened hybrid": "0", "r²SCAN+rVV10": "0", "rev-vdW-DF2": "0"}, "charges_stable_within_the_gap": {"HSE06": [1, 0, -1], "screened hybrid": [1, 0, -1]}, "charge_transition_levels": [{"transition": "(+1/0)", "caution": "Some of these results are doubtful; see the notes after them.", "from_the_vacuum_eV": {"HSE06": -5.79, "screened hybrid": -5.77, "r²SCAN+rVV10": -5.76, "rev-vdW-DF2": -5.86, "r²SCAN+rVV10 with spin–orbit coupling": -5.75}, "above_the_valence_band_eV": {"HSE06": 0.32, "screened hybrid": 0.66, "r²SCAN+rVV10": 0.2, "rev-vdW-DF2": 0.07, "r²SCAN+rVV10 with spin–orbit coupling": -0.02}, "below_the_conduction_band_eV": {"HSE06": 2.04, "screened hybrid": 2.27, "r²SCAN+rVV10": 1.78, "rev-vdW-DF2": 1.79, "r²SCAN+rVV10 with spin–orbit coupling": 1.74}, "notes_on_the_results": {"caution": ["At the charge +1 the same atoms were 0.9 eV lower as another defect, in r²SCAN+rVV10's rough search, which isn't counted. At the charge 0 the same atoms were 1.8 eV lower as another defect, in HSE06, which isn't counted."]}}, {"transition": "(0/-1)", "caution": "Some of these results are doubtful; see the notes after them.", "from_the_vacuum_eV": {"HSE06": -4.81, "screened hybrid": -4.8, "r²SCAN+rVV10": -4.81, "rev-vdW-DF2": -4.87, "r²SCAN+rVV10 with spin–orbit coupling": -4.77}, "above_the_valence_band_eV": {"HSE06": 1.3, "screened hybrid": 1.63, "r²SCAN+rVV10": 1.15, "rev-vdW-DF2": 1.06, "r²SCAN+rVV10 with spin–orbit coupling": 0.95}, "below_the_conduction_band_eV": {"HSE06": 1.06, "screened hybrid": 1.3, "r²SCAN+rVV10": 0.83, "rev-vdW-DF2": 0.81, "r²SCAN+rVV10 with spin–orbit coupling": 0.76}, "notes_on_the_results": {"caution": ["At the charge 0 the same atoms were 1.8 eV lower as another defect, in HSE06, which isn't counted."]}}], "agreement_of_the_methods": "HSE06, r²SCAN+rVV10 and rev-vdW-DF2 agree on the sign of the formation energy from the elements, and span 0.11 eV, or 2% of the largest. HSE06, screened hybrid, r²SCAN+rVV10 and rev-vdW-DF2 agree on its charge at mid-gap. From the vacuum, the 4 functionals' (+1/0) levels span 0.10 eV, or 4% of HSE06's gap. From the vacuum, the 4 functionals' (0/-1) levels span 0.07 eV, or 3% of HSE06's gap.", "states": [{"charge": 1, "method": "HSE06", "net_spin_μB": 2, "structure": "One W lies 1.09 Å along the normal from a site of W, with 1 V at 2.24 Å, 3 S at 2.26 Å and 6 W at 3.37 Å. From it, that site's other neighbours are 3 S at 3.55 Å. One V lies 1.14 Å along the normal from a site of W, with 3 S at 2.20 Å and 7 W at 2.24 and 3.38 (×6) Å.", "largest_moments_μB": ["V 0.60", "W 0.47", "W 0.09", "W 0.09", "W 0.09", "W 0.09", "W 0.07"], "Bader_charges_e": ["W +1.06", "V +1.26"], "one_electron_levels_in_the_gap_eV": {"HSE06": ["0.13 (×2): up, filled, 62% on W, 28% on S, 10% on V", "0.19: up, filled, 56% on W, 41% on S", "1.69 (×2): up, empty, 39% on V, 38% on W, 23% on S", "0.27: down, filled, 56% on W, 41% on S", "0.95 (×2): down, empty, 58% on W, 28% on S, 14% on V"], "r²SCAN+rVV10 with spin–orbit coupling": ["0.05: filled", "0.12 (×2): filled", "0.33: empty", "0.47: empty", "1.04: empty", "1.08: empty", "1.63 (×2): empty"]}, "charge_correction_eV": 0.8, "nearest_atoms": ["W 0.00 0.00 -1.11", "V 0.00 0.00 1.13", "S 1.83 -1.06 1.75", "S -1.83 -1.05 1.75", "S 0.00 2.11 1.74", "S 0.00 2.15 -1.81", "S 1.86 -1.08 -1.81", "S -1.86 -1.08 -1.81", "W -3.18 -0.01 -0.02", "W 3.18 -0.01 -0.02", "W 1.60 -2.75 -0.01", "W -1.60 -2.75 -0.01", "W -1.59 2.77 -0.01", "W 1.59 2.77 -0.01", "S 0.00 -3.65 1.53", "S 3.17 1.83 1.53", "S -3.17 1.83 1.53", "S 3.18 1.84 -1.56", "S -3.18 1.84 -1.56", "S 0.00 -3.67 -1.56"], "next_states_found": [{"higher_by_eV": {"HSE06": 0.1}, "net_spin_μB": 0, "structure": "One V lies 1.12 Å from the sheet's middle plane, in line with a site of W along the normal, with 7 W at 2.08 and 3.40 (×6) Å and 3 S at 2.23 Å. Of the host's atoms, these have drawn apart: S–W from 2.40 to 3.45 Å (×3)."}, {"higher_by_eV": {"HSE06": 0.41}, "net_spin_μB": 4, "structure": "One W lies 1.16 Å along the normal from a site of W, with 3 S at 2.26 Å, 1 V at 2.34 Å and 6 W at 3.40 (×2), 3.41 (×2) and 3.44 (×2) Å. From it, that site's other neighbours are 3 S at 3.57 and 3.60 (×2) Å. One V lies 1.18 Å along the normal from a site of W, with 3 S at 2.21 Å and 7 W at 2.34, 3.40 (×2), 3.42 (×2) and 3.46 (×2) Å."}]}, {"charge": 0, "method": "HSE06", "net_spin_μB": 1, "structure": "One W lies 1.07 Å along the normal from a site of W, with 1 V at 2.18 Å, 3 S at 2.27 Å and 6 W at 3.34 (×2), 3.37 (×2) and 3.39 (×2) Å. From it, that site's other neighbours are 3 S at 3.51 and 3.55 (×2) Å. One V lies 1.11 Å along the normal and 0.06 Å sideways from a site of W, with 7 W at 2.18, 3.33 (×2), 3.39 (×2) and 3.42 (×2) Å and 3 S at 2.21 Å.", "largest_moments_μB": ["V 0.51", "W 0.07", "W 0.07", "W 0.07", "W 0.06", "W 0.06"], "Bader_charges_e": ["W +0.99", "V +1.21"], "one_electron_levels_in_the_gap_eV": {"HSE06": ["0.31: up, filled, 58% on W, 28% on S, 15% on V", "0.38: up, filled, 56% on W, 27% on S, 17% on V", "0.45: up, filled, 55% on W, 41% on S", "2.18: up, empty, 40% on W, 36% on V, 24% on S", "2.33: up, empty, 38% on W, 37% on V, 25% on S", "0.48 (×2): down, filled, 59% on W, 34% on S, 6% on V", "1.18: down, empty, 58% on W, 28% on S, 14% on V"], "r²SCAN+rVV10 with spin–orbit coupling": ["0.12: filled", "0.29 (×2): filled", "0.33 (×2): filled", "0.60: empty", "1.53: empty", "1.62: empty"]}, "nearest_atoms": ["W -0.01 -0.01 -1.09", "V 0.01 0.01 1.09", "S -0.06 2.12 1.75", "S 1.80 -1.11 1.75", "S -1.83 -1.06 1.72", "S -1.88 -1.09 -1.77", "S -0.04 2.15 -1.81", "S 1.84 -1.11 -1.81", "W -3.22 -0.02 -0.02", "W -1.63 -2.78 -0.02", "W 3.15 -0.08 -0.01", "W 1.50 2.77 -0.01", "W -1.64 2.75 -0.02", "W 1.57 -2.79 -0.02", "S 3.09 1.79 1.52", "S 3.11 1.79 -1.53", "S -3.21 1.81 1.53", "S -0.03 -3.68 1.53"], "next_states_found": [{"higher_by_eV": {"HSE06": 0.42}, "net_spin_μB": 3, "structure": "One V lies 1.38 Å from the sheet's middle plane, in line with a site of W along the normal, with 3 S at 2.21 Å and 7 W at 2.33, 3.44 (×4) and 3.49 (×2) Å. Of the host's atoms, these have drawn apart: S–W from 2.40 to 3.50 Å and S–W from 2.40 to 3.55 Å (×2)."}]}, {"charge": -1, "method": "HSE06", "net_spin_μB": 0, "structure": "One W lies 1.05 Å along the normal from a site of W, with 1 V at 2.11 Å, 3 S at 2.28 Å and 6 W at 3.37 Å. From it, that site's other neighbours are 3 S at 3.51 Å. One V lies 1.06 Å along the normal from a site of W, with 7 W at 2.11 and 3.37 (×6) Å and 3 S at 2.23 Å.", "Bader_charges_e": ["W +0.92", "V +1.16"], "one_electron_levels_in_the_gap_eV": {"HSE06": ["0.67 (×2): filled, 57% on W, 27% on S, 16% on V", "0.73: filled, 55% on W, 42% on S"], "r²SCAN+rVV10 with spin–orbit coupling": ["0.44 (×2): filled", "0.52 (×2): filled", "0.58 (×2): filled"]}, "charge_correction_eV": 0.78, "nearest_atoms": ["W 0.00 0.00 -1.07", "V 0.00 0.00 1.05", "S 0.00 2.12 1.73", "S 1.83 -1.06 1.73", "S -1.84 -1.06 1.73", "S 0.00 2.17 -1.78", "S 1.88 -1.08 -1.78", "S -1.88 -1.08 -1.78", "W 3.20 -0.03 -0.02", "W 1.57 2.79 -0.02", "W -3.20 -0.03 -0.02", "W -1.63 -2.76 -0.02", "W -1.57 2.79 -0.02", "W 1.63 -2.76 -0.02", "S 3.15 1.82 1.52", "S -3.15 1.82 1.52", "S 0.00 -3.64 1.52", "S 3.16 1.83 -1.55", "S -3.17 1.83 -1.55", "S 0.00 -3.66 -1.55"]}], "lowest_neutral_shapes_of_the_search": [{"method": "r²SCAN+rVV10, roughly, in the small cell", "above_the_lowest_eV": 0.0, "net_spin_μB": 1, "structure": "One W lies 1.12 Å along the normal and 0.05 Å sideways from a site of W, with 1 V at 2.20 Å, 3 S at 2.26 Å and 6 W at 3.35 (×2) and 3.40 (×4) Å. From it, that site's other neighbours are 3 S at 3.57 Å. One V lies 1.08 Å along the normal and 0.05 Å sideways from a site of W, with 7 W at 2.20, 3.33 (×2) and 3.39 (×4) Å and 3 S at 2.21 Å."}, {"method": "r²SCAN+rVV10, roughly, in the small cell", "above_the_lowest_eV": 0.65, "net_spin_μB": 1, "structure": "One W lies 1.55 Å along the normal and 0.85 Å sideways from a site of W, with 1 V at 2.26 Å, 4 S at 2.27 (×2), 2.42 and 2.66 Å and 4 W at 2.90 (×2) and 3.70 (×2) Å. From it, that site's other neighbours are 3 S at 3.59 (×2) and 4.35 Å. One V lies 0.51 Å along the normal from a site of W, with 4 S at 2.26 (×2), 2.30 and 2.44 Å and 7 W at 2.26, 3.14 (×2), 3.29 (×2) and 3.30 (×2) Å."}, {"method": "r²SCAN+rVV10, roughly, in the small cell", "above_the_lowest_eV": 1.01, "net_spin_μB": 1, "structure": "One V lies in the sheet's middle plane, in a hollow, with 6 W at 2.28 (×3) and 3.70 (×3) Å and 6 S at 2.38 Å. Of the host's atoms, these have drawn together: W–W from 3.17 to 2.80 Å (×4)."}, {"method": "r²SCAN+rVV10, roughly, in the small cell", "above_the_lowest_eV": 1.12, "net_spin_μB": 1, "structure": "One W lies 0.63 Å along the normal and 0.89 Å sideways from a site of W, with 6 S at 2.29 (×2), 2.51, 2.65 (×2) and 2.94 Å, 1 V at 2.33 Å and 4 W at 2.68 (×2) and 3.42 (×2) Å. From it, that site's other neighbours are 1 S at 4.38 Å. One V lies 1.14 Å along the normal and 0.55 Å sideways from a site of W, with 4 S at 2.17, 2.28 (×2) and 2.41 Å and 5 W at 2.33, 2.93 (×2) and 3.48 (×2) Å. The sheet bends by 0.2 Å across the cell."}], "the_same_neutral_atoms_as_another_defect": {"lower_by_eV": {"HSE06": 1.83, "r²SCAN+rVV10": 1.6}, "method": "HSE06", "net_spin_μB": 1, "structure": "One S lies 2.14 Å outwards and 0.34 Å sideways from a site of S, with 1 V at 2.03 Å. From it, that site's other neighbours are 3 W at 3.91 and 4.29 (×2) Å. One V lies 0.47 Å outwards and 0.81 Å sideways from a site of S, with 3 S at 2.03 and 2.47 (×2) Å and 4 W at 2.66 (×2), 3.21 and 3.45 Å."}, "run_times": ["r²SCAN+rVV10 single point in our DFT code (48 atoms): 13 s on 4 vCPUs (AMD EPYC).", "r²SCAN+rVV10 rough relaxations of the search, up to eight in turn, in our DFT code, 20 runs (49 atoms): 80 to 2,305 s each on 4 vCPUs (AMD EPYC, Intel Xeon).", "relaxations with a learned potential, and not DFT (49 atoms): 15 s on one shared H100.", "relaxations with the learned potential PET-MAD, and not DFT (49 atoms): 181 s on 16 vCPUs (AMD EPYC).", "r²SCAN+rVV10 single point in our DFT code, 6 runs (108 to 109 atoms): 21 to 75 s each on 16 vCPUs (AMD EPYC, Intel Xeon).", "r²SCAN+rVV10 relaxation in our DFT code, 14 runs (109 atoms): 53 to 523 s each on 16 vCPUs (AMD EPYC, Intel Xeon).", "HSE06 single point in our DFT code (108 atoms): 15 s on one H200.", "HSE06 relaxation in our DFT code, 10 runs (109 atoms): 14 to 20 s each on one H200.", "r²SCAN+rVV10 search for a lower electronic state in our DFT code, 6 runs (109 atoms): 172 to 597 s each on 16 vCPUs (AMD EPYC, Intel Xeon).", "HSE06 search for a lower electronic state in our DFT code, 4 runs (109 atoms): 38 to 62 s each on one H200.", "screened hybrid single point in our DFT code (108 atoms): 20 s on one H200.", "screened hybrid single point with a search for a lower electronic state in our DFT code, 4 runs (109 atoms): 43 to 90 s each on one H200.", "rev-vdW-DF2 single point in our DFT code (108 atoms): 19 s on 16 vCPUs (AMD EPYC).", "rev-vdW-DF2 relaxation with a search for a lower electronic state in our DFT code, 4 runs (109 atoms): 164 to 317 s each on 16 vCPUs (AMD EPYC, Intel Xeon).", "r²SCAN+rVV10 spin–orbit single point in our DFT code (108 atoms): 9 s on one H200.", "r²SCAN+rVV10 spin–orbit single point with a search for a lower electronic state in our DFT code, 3 runs (109 atoms): 36 to 47 s each on one H200.", "HSE06 search for a lower electronic state in our DFT code (109 atoms): 48 s on one H100.", "r²SCAN+rVV10 spin–orbit single point with a search for a lower electronic state in our DFT code (109 atoms): 21 s on one H100."]}